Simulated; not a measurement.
{"formula": "Zr2Ti4C3S3", "space_group": "C2/c", "property": "plasma frequency and Fermi velocity", "method": {"name": "r²SCAN", "program": "The DFT code and BoltzTraP2 26.3.1", "known_error": "In our tests on 28 metals, its plasma frequencies missed the measured ones by 13% in the median and were mostly too high, most of all in the magnets Fe and FeSn, at 1.7 and 2.6 times the measured."}, "notes": ["BoltzTraP2 interpolated the bands from 10610 irreducible k-points. The sums over the Fermi surface are at 300 K, without spin–orbit coupling. The plasma frequency is Drude's, unscreened. All electrons are taken to have one mean free path λ, which isn't calculated. Correlations that make electrons heavier are left out."], "structure": {"cell": {"a": 9.857, "b": 5.688, "c": 12.046, "beta": 105.77}, "sites": [["Zr", "8f", 0.0483, 0.0827, 0.8957], ["Ti", "8f", 0.1158, 0.417, 0.0963], ["Ti", "8f", 0.2178, 0.4171, 0.4036], ["C", "4c", 0.25, 0.25, 0], ["C", "8f", 0.0865, 0.2599, 0.5], ["S", "4e", 0, 0.5661, 0.25], ["S", "8f", 0.1757, 0.0924, 0.2505]], "relaxed_in": "r²SCAN", "starting_structure": "a calculated one from the Open Quantum Materials Database"}, "values": {"plasma_frequency_eV": 2.5, "rms_fermi_velocity_1e5_m_per_s": 3.74, "resistivity_times_mean_free_path_1e-16_ohm_m2": 32.1, "lowest_plasma_frequency_eV": 1.83, "highest_plasma_frequency_eV": 2.79, "resistivity_times_mean_free_path_along_best_axis_1e-16_ohm_m2": 26.3, "resistivity_times_mean_free_path_along_worst_axis_1e-16_ohm_m2": 55.3}, "ground_state": {"method": "r²SCAN", "program": "dft", "energy_above_hull_meV_per_atom": 39, "magnetic_order": "none"}, "notes_on_the_results": {"notes": ["The plasma frequency is 2.79 eV along b, 2.78 along a and 1.83 normal to the ab plane, with a root mean square of 2.50. On their own k-mesh, these sums have 0.23 states per eV and atom at the Fermi level.", "The resistivity times λ is 26.3 × 10⁻¹⁶ Ω m² along a, 26.8 along b and 55.3 normal to the ab plane, with a harmonic mean of 32.1."]}, "run_times": {"this_property": ["r²SCAN single point with band energies, 25 runs (24 atoms, 144 k-points): from 28 s (bands at 69 k-points) to 2.4 min (bands at 965 k-points) on 16 vCPUs, summing to 33 min.", "BoltzTraP2, band interpolation and Boltzmann transport, 4 runs (24 atoms, 11 bands): from 3 s (69 irreducible k-points) to 8 s (1,363 irreducible k-points) on 4 vCPUs (AMD EPYC), summing to 19 s.", "BoltzTraP2, band interpolation and Boltzmann transport, 2 runs (24 atoms, 11 bands): 28 s (3,441 irreducible k-points) and 5.6 min (10,610 irreducible k-points) on 32 vCPUs (AMD EPYC).", "Together these used 12 vCPU-hours."]}}